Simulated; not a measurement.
{"formula": "RbSnBrF2", "space_group": "P2_1/m", "property": "relaxed structure and formation energy", "method": {"name": "r²SCAN+rVV10", "program": "dft"}, "notes": ["A learned potential took the relaxation's first steps, and DFT finished it. No distortion of lower symmetry was looked for, except any that an order of spins or orbitals brings, so the crystal may be unstable against one.", "The values with spin–orbit coupling rest on a further run, with no atom moved. All the others leave it out.", "The hull is built from a list of measured and predicted phases of these elements, in the same method. Most of those were relaxed by a learned potential and then loosely by DFT, which in a few left the potential's cell as it was.", "The formation energy is relative to bcc Rb, grey Sn, solid Br₂ and F₂ molecules.", "Our list of phases has no other structure of this formula, so none was compared.", "The gap of a halide in r²SCAN+rVV10 is typically 25 to 35% too narrow, by our tests."], "values": {"formation_energy_eV_per_atom": -2.234, "energy_above_hull_meV_per_atom": 47, "cohesive_energy_eV_per_atom": 3.74, "band_gap_eV": 3.46, "gap_is_direct": false, "least_direct_gap_eV": 3.5, "density_g_per_cm3": 4.11, "volume_Å3_per_atom": 26.04, "magnetic_order": "none", "formation_energy_with_spin_orbit_eV_per_atom": -2.228, "band_gap_with_spin_orbit_eV": 3.39, "least_direct_gap_with_spin_orbit_eV": 3.44, "dimensions_of_bonding": 3, "is_polar": false, "nearest_neighbours_Å": {"Sn–F": 2.02, "Rb–F": 2.77, "Sn–Br": 2.93}, "neighbours": {"Rb": "4 F (2 at 2.77 and 2 at 2.80 Å) and 3 Br (2 at 3.57 and 1 at 3.81 Å) [1 more Br at 4.12 Å]", "Sn": "2 F at 2.02 Å (88° apart) and 2 Br at 2.93 and 3.00 Å [SnF₂Br₂, all to one side, with angles of 82, 84, 88 and 161°]", "Br": "2 Sn at 2.93 and 3.00 Å (161° apart) and 3 Rb (2 at 3.57 and 1 at 3.81 Å)", "F": "1 Sn at 2.02 Å and 2 Rb at 2.77 and 2.80 Å"}, "shortest_distances_of_other_pairs_Å": {"Sn–Sn": 3.77, "Rb–Sn": 3.87}, "lowest_mixture_of_other_formulas": [{"formula": "RbSnBr2F", "space_group": "P2_1/m", "share_of_atoms": 0.5, "formation_energy_eV_per_atom": -1.816, "structure_is_by_analogy": true}, {"formula": "Rb2SnF6", "space_group": "P-3m1", "share_of_atoms": 0.45, "formation_energy_eV_per_atom": -3.051, "structure_is_from": "the Materials Project"}, {"formula": "Sn", "share_of_atoms": 0.05}], "energy_above_that_mixture_meV_per_atom": 47}, "structure": {"cell": {"a": 5.849, "b": 6.294, "c": 7.57, "beta": 110.88}, "sites": [["Rb", "2e", 0.1605, 0.25, 0.3675], ["Sn", "2e", 0.3179, 0.25, 0.909], ["Br", "2e", 0.7914, 0.25, 0.8394], ["F", "4f", 0.2303, 0.0278, 0.7028]], "relaxed_in": "r²SCAN+rVV10", "before_relaxation": {"source": "a calculated one, made by putting other elements into a structure from the Materials Project or the Crystallography Open Database and relaxing it with the learned potential PET-OMat", "space_group": "P2_1/m", "cell": {"a": 6.051, "b": 6.642, "c": 7.846, "beta": 106.95}, "sites": [["Rb", "2e", 0.1137, 0.25, 0.3515], ["Sn", "2e", 0.3341, 0.25, 0.8857], ["Br", "2e", 0.7985, 0.25, 0.862], ["F", "4f", 0.2456, 0.0354, 0.6876]]}}, "notes_on_the_results": {"notes": ["Through its 2 Br and 2 F, Sn shares corners with 2 Sn (Sn–Br–Sn 161°). That count leaves out Rb.", "No moments survive from a start with parallel spins.", "The band gap is indirect, from a point near k = (0.5, 0.41, −0.03) to a point near k = (0.5, 0.2, −0.5). The least direct gap lies at a point near k = (0.5, 0.27, −0.06). Here k is in the reciprocal axes of the conventional cell."], "on_the_method": {"known_error": "On compounds with a large volume per atom in our tests, it missed measured formation enthalpies by 0.06 eV per atom and volumes by 1.7% on average. Its competing phases and elements may have used any of our builds. Put on one zero, their energies agreed within 0.13 meV per atom in nine of ten, but about one magnetic run in fifty ended in another state."}}, "run_times": {"relaxation_and_ground_state": ["r²SCAN+rVV10 single point, 2 runs (10 atoms): 15 s (24 k-points) and 23 s (30 k-points, spin-polarised) on 4 vCPUs (Intel Xeon).", "r²SCAN+rVV10 single point (10 atoms, 150 k-points): 8 s on 16 vCPUs (Intel Xeon).", "r²SCAN+rVV10 relaxation (10 atoms, 30 k-points, 11 steps): 52 s on 4 vCPUs (Intel Xeon).", "r²SCAN+rVV10 single point with band energies, 2 runs (10 atoms, 36 k-points): 5 s (bands at 61 k-points) and 13 s (bands at 103 k-points) on 16 vCPUs (Intel Xeon).", "r²SCAN+rVV10 single point with band energies (10 atoms, 36 k-points, bands at 45 k-points): 21 s on 4 vCPUs (Intel Xeon).", "r²SCAN+rVV10+SOC single point with band energies (10 atoms, 24 k-points, bands at 16 k-points): 11 s on 16 vCPUs (Intel Xeon).", "Together these used 17 vCPU-minutes."]}}